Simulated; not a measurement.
{"formula": "BaPd8As4", "space_group": "I4/m", "property": "optical response and colour of a metal", "method": {"name": "r²SCAN", "program": "dft", "known_error": "In our tests on 21 metals, its reflectance near 633 nm missed the measured one by 4 percentage points in the median, but by 19 to 28 in copper, TiN and AuAl₂, and in an earlier test by 38 in VN."}, "notes": ["The spectrum is that of independent particles, without local fields or spin–orbit coupling. The free electrons' damping isn't calculated, but taken as 0.1 eV. The transitions between bands are smeared by 0.1 eV, and their lifetimes, which would smooth peaks and dips, are left out.", "A reflectance is a flat surface's at normal incidence, and the colour is that of its mirror reflection in daylight. They and ε are means over polarisations. The film is free-standing and has that mean ε, and the sunlight is AM1.5G. The sphere is far smaller than the wavelength, and a value for a range is a mean over photon energy.", "The lowest plasmon is taken as the first energy at which ε₁ rises through zero with an ε₂ under 2, or under 5 if that zero is sharp. The strongest peak of energy loss can lie far higher. Over 8 eV ε₁ often grazes zero, so the plasmon can be many eV wide, and another zero could have counted. Its energy hasn't been tested against measurement."], "structure": {"cell": {"a": 10.899, "c": 4.091}, "sites": [["Ba", "2a", 0, 0, 0], ["Pd", "8h", 0.0183, 0.3645, 0], ["Pd", "8h", 0.2405, 0.6592, 0], ["As", "8h", 0.2347, 0.4308, 0]], "relaxed_in": "r²SCAN", "starting_structure": "a calculated one, made by putting other elements into a structure from the Materials Project or the Crystallography Open Database and relaxing it with the learned potential PET-OMat"}, "values": {"unscreened_plasma_energy_of_free_electrons_eV": 3.32, "polarisation_of_plasmon_and_onset": "none, as they are those of the mean ε", "lowest_plasmon_eV": 20.78, "interband_onset_eV": null, "reflectance_percent": {"450 nm": 40, "550 nm": 54, "633 nm": 59, "650 nm": 60}, "permittivity_at_633_nm": {"ε1": -6.4, "ε2": 14}, "interband_ε2": {"0.5 eV": 66, "0.75 eV": 45, "1 eV": 42, "1.25 eV": 32, "1.5 eV": 22, "2 eV": 13, "3 eV": 8.5, "5 eV": 5.0}, "plasmonic_quality_−ε1/ε2_at_633_nm": 0.46, "colour_CIELAB": {"L*": 78, "a*": -1, "b*": 14, "C*": 14}, "sunlight_absorbed_by_an_opaque_piece_percent": 41, "daylight_through_a_10_nm_film_percent": 36, "width_of_hyperbolic_range_eV": 0.0, "absorption_of_a_small_sphere_in_water_um2_per_um3": {"400 to 700 nm": 25, "700 to 1350 nm": 5.2}, "mean_interband_ε2_from_800_to_2500_nm": 40}, "ground_state": {"method": "r²SCAN", "program": "dft", "energy_above_hull_meV_per_atom": 14, "magnetic_order": "none"}, "notes_on_the_results": {"notes": ["The mean ε₁ first rises through zero at 2.88 eV, but with an ε₂ of 8.5 that is too damped to count as a plasmon. The lowest zero that is sharp, or has little loss, is the plasmon at 20.78 eV.", "The mean ε₂ of the transitions between bands is already over 1 at 0.3 eV, the lowest energy that is looked at, so no onset is given. A clear window, in which it stays under 1 just above the plasmon, is looked for only where the plasmon lies under 5 eV.", "At 633 nm, depending on the polarisation, it reflects 58% across c and 60% along c, a contrast of 2 points.", "The absorption of a small sphere of it in water has no strong, clear peak between 0.5 and 5 eV, but rises to 65 μm² per μm³ by 5 eV. The sphere's plasmon needs ε₁ near −3.5 and a small ε₂.", "From 3.33 eV to 4.83 eV, ε₁ is negative for one polarisation and positive for another, and that is the widest of several such stretches. But to count as hyperbolic it has to be larger in size than ε₂ in both, and no such range is 0.05 eV wide. Within that stretch it comes nearest at 4.40 eV, where ε is −0.50 + 6.0i across c and 0.64 + 5.5i along c."]}, "run_times": {"this_property": ["r²SCAN single point with independent-particle optics (13 atoms, 324 k-points, 162-point k-mesh for the optics, 225 bands, k·p interpolation between the k-points): 2.5 min on 4 vCPUs (AMD EPYC)."]}}